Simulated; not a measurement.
{"formula": "K2NaCo(NO2)6", "space_group": "Fm-3", "property": "band gap", "method": {"name": "HSE06, without phonons or spin–orbit coupling, but for the values that name the coupling", "program": "dft", "known_error": "In our tests on eight compounds of Cr, Fe, Co or Ni without moments, HSE06's gap was always wider than the measured one, by 0.5 to 2.3 eV, about as much as it lay above plain r²SCAN's."}, "notes": ["If this gap lies between the filled and the empty d levels of Co, HSE06 may overstate it, since in pyrite it sets such levels over 1 eV farther apart than GW does (Zhang and Jiang, 2021, Front. Chem. 9, 747972).", "HSE06's band edges were sought on its k-mesh, at points where the ground state's bands lie at or near their edges, and where its own levels pointed to a narrower gap. So a place that symmetry doesn't fix is usually taken from those bands, and is only rough.", "Coordinates of k are in the reciprocal axes of the conventional cell."], "structure": {"cell": {"a": 10.186}, "sites": [["K", "8c", 0.25, 0.25, 0.25], ["Na", "4a", 0, 0, 0], ["Co", "4b", 0.5, 0.5, 0.5], ["N", "24e", 0.3084, 0, 0], ["O", "48h", 0, 0.1047, 0.2474]], "relaxed_in": "r²SCAN+U (U = 2.3 eV on Co)", "starting_structure": "a calculated one from the Materials Cloud three-dimensional crystals database, as copied in the data set Massive Atomic Diversity"}, "values": {"band_gap_eV": 4.36, "gap_type": "indirect", "valence_top_at": "near k = (0.5, 0.43, 0.03)", "conduction_bottom_at": "X", "least_direct_gap_eV": 4.47, "least_direct_gap_at": "X", "band_gap_with_spin_orbit_eV": 4.36}, "ground_state": {"method": "r²SCAN+U", "program": "dft", "energy_above_hull_meV_per_atom": 99, "band_gap_eV": 3.08, "magnetic_order": "none"}, "notes_on_the_results": {"notes": ["Spin–orbit coupling doesn't change the gap in r²SCAN on this structure, and so is taken not to change HSE06's."]}, "run_times": {"this_property": ["HSE06 single point with band energies (22 atoms, 3×3×3 k-mesh, bands at 5 k-points): 16 s on 16 vCPUs (AMD EPYC).", "r²SCAN single point, 2 runs (22 atoms): 9 s (4×4×4 k-mesh) and 11 s (5×5×5 k-mesh) on 4 vCPUs (AMD EPYC).", "r²SCAN single point with band energies, 3 runs (22 atoms, 4×4×4 k-mesh): from 14 s (bands at 15 k-points) to 18 s (bands at 29 k-points) on 4 vCPUs, summing to 47 s.", "r²SCAN+SOC single point with band energies (22 atoms, 4×4×4 k-mesh, with a search for the band edges over many further k-points): 11 s on 16 vCPUs (AMD EPYC).", "Together these used 12 vCPU-minutes.", "Of these, the runs added for a hybrid functional (methods run: HSE06) used 4.3 vCPU-minutes.", "Of these, the runs added for a study of the band edges with spin–orbit coupling (methods run: r²SCAN, r²SCAN+SOC) used 7.4 vCPU-minutes.", "A calculation may also rest on runs that weren't added for it."]}}